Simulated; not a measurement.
{"defect": "interstitial H", "place": "8.7 Å into the Si₀.₂₅Ge₀.₇₅ from interface 1, relaxed Si₀.₂₅Ge₀.₇₅(001) under SiO₂", "stack": "SiO₂ on relaxed Si₀.₂₅Ge₀.₇₅(001)", "series": ["interstitial H in a stack of SiO₂ on relaxed Si₀.₂₅Ge₀.₇₅(001), by its depth at interface 2, relaxed Si₀.₂₅Ge₀.₇₅(001) under SiO₂"], "model": "The clean cell has 212 atoms and is 11.2 × 11.2 Å in the plane. It repeats 18 Å of Si₀.₂₅Ge₀.₇₅ and 12 Å of amorphous SiO₂, with no vacuum. In the plane the Si₀.₂₅Ge₀.₇₅ has r²SCAN's lattice constant (a = 5.611 Å). The alloy is ordered, but its atoms that bond to the film's anions are all Si, and those that bear H are Ge. Its band edges are those of a 16-atom cell of another order, which in r²SCAN lay within 0.06 eV (about 10% of the gap) of the mean of six random 64-atom ones. The film is one small, fully bonded network of about 2.2 g/cm³, which stands in for the glass. The channel's atoms with one, two and three bonds to O number 5, 2 and 1 at interface 1, and 4, 3 and 2 at interface 2. The cell has the bonds of a model of SiO₂ on relaxed Si₀.₅Ge₀.₅(001). That is one of 48 networks that were annealed by switching bonds under a model of springs, with four H atoms on chosen sorts of site. The learned potential PET-MAD relaxed the lowest, and r²SCAN chose among eight for a low energy, a clean gap, a small field in the channel and a usual density. The cell was aged until 47 anneals and pushes with PET-MAD proposed nothing that r²SCAN put 0.01 eV lower. r²SCAN then relaxed its atoms and its period. A real interface has many local structures, and this is only one. The alloy's order has two planes of pure Ge and two of half Ge in turn, which a trend with depth will follow.", "method": "Plane-wave PAW DFT in our DFT code, with waves that fade out about a cutoff of 510 eV and end at 561, the one k-point (¼, ¼, ¼) and 0.01 eV of Gaussian smearing. The meta-GGA r²SCAN and the screened hybrid HSE06 each relaxed all the atoms, at a fixed lattice. The learned potential PET-MAD, which knows no charge, relaxed 64 starts near this site and proposed 30 forms. Rough neutral single points, and then the relaxed states' orbitals, suggested which charges could be stable with the Fermi level between about -0.2 and 1.2 eV on HSE06's scale below. No charge past ±4 was tried, nor past ±2 in a cell that differs from the clean one only by an O atom or an added H. r²SCAN relaxed the likeliest forms, and some that were built by rule, with the charge +1, 0 or −1. In each charge that it held, it also relaxed any new form among the lowest two that another learned potential found from those forms and 32 or more distortions. That search had two rounds, whose starts and forms are counted together, repeats included. The second had more and other distortions, and handed up to twice as many forms to r²SCAN. HSE06 relaxed the lowest of them and further starts, with the charge +1, 0 or −1. Each charge's lowest state was then solved again, in every functional, with a free spin and a search for lower electronic states. A charge counts only if it stays at the defect. Its periodic images are removed by this study's own solution of Komsa and Pasquarello's model, with a Gaussian charge and a fitted dipole between layers of calculated permittivity, lined up at the far atoms. As a check, HSE06 relaxed each state again in a cell of twice the area, without that search. A layer's band edges are calculated apart, in the same functional on a k-mesh, and lined up by the potential at its inner atoms. They are the bulk material's, and lack a thin layer's confinement, though a monolayer's are those of the lone sheet. A crystal's have r²SCAN's shift from spin–orbit coupling, which nothing else has, and a glass's lie in the tails of its bands. No energy has vibrations or temperature.", "known_errors": "Against 10 measured levels of dangling bonds at Si and SiC under SiO₂, HSE06 was 0.58 eV off on average (28% of the gap). That failed our check, as it did no better between like cases than predicting no change. On Si its +1/0 levels were on average 0.31 eV too low (28%), and its 0/−1 levels 0.13 eV too high (12%). On SiC those of a C adatom over a second-layer C, which may not be the measured centre, were 2.01 eV too high (62%). Against 46 measured levels of main-group defects in bulk crystals, placed in the middle of such stacks' channels, HSE06 gave a value for 43, and was 0.13 eV off on average (7% of the gap). That missed our marks, but beat predicting no change between like cases. Against 24 measured levels of transition metals placed likewise, HSE06 was 0.18 eV off on average (13% of the gap). That passed our check. Against 9 measured levels in insulators, which are less surely assigned, HSE06 gave a value for 7, and was 0.54 eV off on average (8% of the insulator's calculated gap), mostly too low. That missed our marks, but beat predicting no change between like cases. Against 36 measured valence offsets at insulators, HSE06 was 0.73 eV off on average (36% of their size), mostly too low. That missed our marks, but beat predicting no change between like cases. HSE06's isotropic hyperfine couplings were a median of 22% from 9 measured ones. That missed our marks, but beat predicting no change between like cases. This stack's HSE06 barrier for electrons from Si₀.₂₅Ge₀.₇₅ into amorphous SiO₂, as a mean over its interfaces, is 0.81 eV (26%) under one laboratory's measurement. A 4×4 k-mesh moved r²SCAN's formation energies of seven defects by up to 0.03 eV (about 1%) in a stack on Si that is 12 Å wide, and a Si vacancy's by 0.18 eV (about 5%) in one of 11 Å. The search for forms had one round unless the method says two, and it can miss a lower one, above all in a glass. After one round, a harder search put some charge over 0.1 eV lower in r²SCAN in 18 of 70 random defects, by 0.55 eV on average (19% of those formation energies) and up to 1.3. After two, a third round did so in 8 of 50 others, by 0.47 eV on average (23% of those formation energies) and up to 1.0. A state with fewer than two unpaired electrons had our DFT code's light search for lower electronic states, and its standard one lowered none of 180 such states. In 139 defects, VASP's r²SCAN levels on the same structures differed by 0.02 eV on average (0.8% of the first layer's HSE06 gap).", "notes": ["In charge +1 it lies 6.8 Å into the Si₀.₂₅Ge₀.₇₅ from interface 2, relaxed Si₀.₂₅Ge₀.₇₅(001) under SiO₂.", "In charge −1 it lies 7.4 Å into the Si₀.₂₅Ge₀.₇₅ from interface 2, relaxed Si₀.₂₅Ge₀.₇₅(001) under SiO₂."], "conventions": "Edges, levels and orbitals count from each functional's own valence edge of Si₀.₂₅Ge₀.₇₅, where that layer comes nearest to the defect. A formation energy has the Fermi level there, and exchanges atoms with H₂ molecules. Atoms keep their numbers in the clean stack. The near atoms' places count from the defect's centre, with z across the layers. Each is at its periodic image nearest that, so a bond may cross the cell's edge. An IAO charge is an atom's charge in our DFT code's intrinsic atomic orbitals. A distortion includes any shift of whole layers against each other, which so small a cell can exaggerate.", "band_edges_eV": {"HSE06": {"Si₀.₂₅Ge₀.₇₅": {"valence": 0.0, "conduction": 0.83}, "amorphous SiO₂": {"valence": -4.37, "conduction": 3.1}}, "HISS": {"Si₀.₂₅Ge₀.₇₅": {"valence": 0.0, "conduction": 1.11}, "amorphous SiO₂": {"valence": -4.93, "conduction": 3.61}}, "TASK": {"Si₀.₂₅Ge₀.₇₅": {"valence": 0.0, "conduction": 0.82}, "amorphous SiO₂": {"valence": -4.12, "conduction": 4.38}}, "r²SCAN": {"Si₀.₂₅Ge₀.₇₅": {"valence": 0.0, "conduction": 0.48}, "amorphous SiO₂": {"valence": -3.74, "conduction": 2.62}}, "G₀W₀ from HSE06, in the bulk crystal, on HSE06's scale, with no like correction to the defect's levels": {"known_error": "G₀W₀'s edges aren't shown to be better than the hybrids'. It has no vertex terms or vibrations, its gap of Si is 1.41 eV, or 26% over the 1.12 measured at room temperature, and a start from r²SCAN made seven crystals' gaps 6 to 15% narrower.", "Si₀.₂₅Ge₀.₇₅": {"valence": -0.53, "conduction": 0.48}}}, "lowest held charges as the Fermi level rises through the gap of Si₀.₂₅Ge₀.₇₅": {"HSE06": ["+1", "−1"], "HISS": ["+1", "−1"], "TASK": ["+1", "−1"], "r²SCAN": ["+1", "−1"]}, "charge_transition_levels": [{"charges": "+1/0", "eV": {"HSE06": 0.63, "HISS": 0.84, "TASK": 0.47}, "against Si₀.₂₅Ge₀.₇₅": {"in the gap": ["HSE06", "HISS", "TASK", "r²SCAN"]}, "in_HSE06": {"both_charges_can_be_the_lowest": false, "mass_weighted_distortion_angstrom_root_u": 8.8, "note": "The two charges differ in their bonds, so the distortion and any relaxation energy include that rebonding, which may have a barrier.", "from the edges of Si₀.₂₅Ge₀.₇₅, eV": {"over_valence": 0.63, "under_conduction": 0.2}, "from the edges of amorphous SiO₂, eV": {"over_valence": 5.0, "under_conduction": 2.47}, "at the fixed atoms of charge +1": {"vertical_level_eV": 0.76, "relaxation_energy_eV": 0.12}, "at the fixed atoms of charge 0": {"vertical_level_eV": 0.5, "relaxation_energy_eV": 0.13}, "eV in a cell of twice the area": 0.7}}, {"charges": "+1/−1", "eV": {"HISS": 0.64, "TASK": 0.34, "r²SCAN": 0.24}, "against Si₀.₂₅Ge₀.₇₅": {"in the gap": ["HSE06", "HISS", "TASK", "r²SCAN"]}, "in_HSE06": {"both_charges_can_be_the_lowest": true, "mass_weighted_distortion_angstrom_root_u": 6.3, "note": "The two charges differ in their bonds, so the distortion and any relaxation energy include that rebonding, which may have a barrier.", "from the edges of Si₀.₂₅Ge₀.₇₅, eV": {"under_conduction": 0.41}, "from the edges of amorphous SiO₂, eV": {"over_valence": 4.79, "under_conduction": 2.68}}}, {"charges": "0/−1", "eV": {"HSE06": 0.21, "HISS": 0.45, "TASK": 0.2, "r²SCAN": 0.09}, "against Si₀.₂₅Ge₀.₇₅": {"in the gap": ["HSE06", "HISS", "TASK", "r²SCAN"]}, "in_HSE06": {"both_charges_can_be_the_lowest": false, "mass_weighted_distortion_angstrom_root_u": 7.7, "note": "The two charges differ in their bonds, so the distortion and any relaxation energy include that rebonding, which may have a barrier.", "from the edges of Si₀.₂₅Ge₀.₇₅, eV": {"over_valence": 0.21, "under_conduction": 0.62}, "from the edges of amorphous SiO₂, eV": {"over_valence": 4.58, "under_conduction": 2.89}, "at the fixed atoms of charge −1": {"vertical_level_eV": -0.08}, "eV in a cell of twice the area": 0.15}}], "charge_states": [{"charge": "+1", "formation_energy_eV": {"HSE06": 1.14, "HISS": 1.01, "r²SCAN": 1.28}, "in_HSE06": {"net_spin_moment_mu_B": 0, "atoms": [{"atom": "H213", "bonds_angstrom": {"Si40": 1.568, "Ge46": 1.708}, "bond_angles_degrees": [159.1], "iao_charge": -0.12}, {"atom": "Si40", "bonds_angstrom": {"H213": 1.568, "Si32": 2.342, "Ge43": 2.389, "Ge25": 2.409}, "bond_angles_degrees": [95.0, 103.9, 108.5, 114.8, 115.6, 115.9], "iao_charge": 0.23, "iao_charge_in_the_clean_stack": 0.06}, {"atom": "Ge46", "bonds_angstrom": {"H213": 1.708, "Ge55": 2.412, "Ge37": 2.424, "Ge54": 2.438}, "bond_angles_degrees": [93.5, 96.1, 110.6, 115.6, 117.2, 118.2], "iao_charge": 0.2, "iao_charge_in_the_clean_stack": -0.02}], "new_bonds_angstrom": {"Si40–H213": 1.57, "Ge46–H213": 1.71}, "broken_bonds_angstrom": {"Si40–Ge46": 3.22}, "largest_move_of_a_host_atom_angstrom": {"within 5 Å": 0.47, "beyond": 0.09}, "localised_orbitals": [{"eV": 0.73, "spin": "both", "filling": 0.0, "share_on_the_near_atoms": 0.59, "largest_shares": {"Ge46": 0.18, "Si40": 0.14, "H213": 0.1, "Ge45": 0.03}}], "included_correction_for_periodic_images_eV": 0.04, "near_atoms_angstrom": {"Ge54": [-0.68, 0.78, -0.6], "Ge57": [0.69, -0.72, 0.76], "Ge46": [-2.37, -0.49, -1.81], "Ge51": [2.12, -2.1, -0.67], "Si72": [-0.76, -2.13, 2.08], "Ge41": [0.7, 2.12, -2.12], "Si62": [-2.11, 2.14, 0.75], "Ge65": [2.12, 0.75, 2.14], "H213": [-1.23, -1.19, -2.88], "Ge49": [2.1, 3.49, -0.67], "Ge69": [-3.48, 0.74, 2.13], "Ge78": [-2.08, -0.72, 3.52], "Si70": [-0.74, 3.49, 2.13], "Si58": [3.5, 2.13, 0.73], "Ge43": [0.73, -3.54, -2.1], "Ge55": [-3.57, -2.21, -0.62], "Si40": [-0.5, -2.29, -3.72], "Ge37": [-3.63, 0.67, -3.52], "Ge25": [0.79, -0.73, -5.03], "Si32": [-2.11, -3.52, -4.9]}}, "change of HSE06's formation energy in a cell of twice the area, eV": 0.03, "higher_forms_without_the_electronic_search": {"HSE06": [{"eV_higher": 0.05, "net_spin_moment_mu_B": 0, "new_bonds_angstrom": {"Ge25–Ge43": 2.46, "Si32–Ge43": 2.39, "Ge35–Si40": 2.41, "Si40–Ge51": 2.4, "Si40–Ge56": 2.42, "Ge43–H213": 1.65, "Ge46–H213": 1.67}, "broken_bonds_angstrom": {"Ge25–Si40": 4.13, "Si32–Si40": 4.06, "Ge35–Ge43": 3.64, "Si40–Ge46": 4.39, "Ge43–Ge51": 3.98, "Ge43–Ge56": 3.97}}], "r²SCAN": [{"eV_higher": 0.04, "net_spin_moment_mu_B": 0, "new_bonds_angstrom": {"Ge25–Ge43": 2.46, "Si32–Ge43": 2.39, "Ge35–Si40": 2.41, "Si40–Ge51": 2.41, "Si40–Ge56": 2.42, "Ge43–H213": 1.65, "Ge46–H213": 1.66}, "broken_bonds_angstrom": {"Ge25–Si40": 4.13, "Si32–Si40": 4.06, "Ge35–Ge43": 3.63, "Si40–Ge46": 4.39, "Ge43–Ge51": 3.98, "Ge43–Ge56": 3.97}}, {"eV_higher": 0.09, "net_spin_moment_mu_B": 0, "new_bonds_angstrom": {"Ge33–H213": 1.64, "Ge41–H213": 1.65}, "broken_bonds_angstrom": {"Ge33–Ge41": 3.29}}, {"eV_higher": 0.12, "net_spin_moment_mu_B": 0, "new_bonds_angstrom": {"Ge46–H213": 1.65, "Ge54–H213": 1.65}, "broken_bonds_angstrom": {"Ge46–Ge54": 3.29}}, {"eV_higher": 0.92, "net_spin_moment_mu_B": 0, "new_bonds_angstrom": {"Ge46–H213": 1.6}, "broken_bonds_angstrom": {"Ge37–Ge46": 2.87}}]}}, {"charge": "0", "formation_energy_eV": {"HSE06": 1.77, "HISS": 1.85, "r²SCAN": 1.67}, "in_HSE06": {"net_spin_moment_mu_B": 1, "atoms": [{"atom": "H213", "bonds_angstrom": {"Ge57": 1.674, "Ge54": 1.683}, "bond_angles_degrees": [178.5], "iao_charge": -0.07}, {"atom": "Ge54", "bonds_angstrom": {"H213": 1.683, "Si62": 2.352, "Ge41": 2.415, "Ge46": 2.417}, "bond_angles_degrees": [99.5, 100.2, 100.2, 116.6, 116.7, 117.9], "iao_charge": 0.0, "iao_charge_in_the_clean_stack": -0.02}, {"atom": "Ge57", "bonds_angstrom": {"H213": 1.674, "Si72": 2.382, "Ge51": 2.409, "Ge65": 2.44}, "bond_angles_degrees": [100.0, 100.1, 100.9, 115.4, 115.8, 119.4], "iao_charge": 0.01, "iao_charge_in_the_clean_stack": -0.02}], "new_bonds_angstrom": {"Ge54–H213": 1.68, "Ge57–H213": 1.67}, "broken_bonds_angstrom": {"Ge54–Ge57": 3.36}, "largest_move_of_a_host_atom_angstrom": {"within 5 Å": 0.47, "beyond": 0.09}, "hirshfeld_spins": {"Ge54": 0.22, "Ge57": 0.21}, "hyperfine_couplings_MHz": [{"atom": "Ge57", "isotope": "Ge-73", "isotropic": -76.7, "principal_values": [-102.6, -63.8, -63.7]}, {"atom": "Ge54", "isotope": "Ge-73", "isotropic": -69.4, "principal_values": [-96.8, -55.8, -55.5]}, {"atom": "H213", "isotope": "H-1", "isotropic": -60.3, "principal_values": [-76.1, -76.0, -28.8]}, {"atom": "Ge63", "isotope": "Ge-73", "isotropic": -31.3, "principal_values": [-33.0, -30.6, -30.2]}], "localised_orbitals": [{"eV": 0.54, "spin": "up", "filling": 1.0, "share_on_the_near_atoms": 0.58, "largest_shares": {"Ge54": 0.17, "Ge57": 0.15, "H213": 0.1, "Ge53": 0.03}}], "included_correction_for_periodic_images_eV": 0.0, "near_atoms_angstrom": {"H213": [0.0, 0.0, 0.0], "Ge57": [0.94, -0.98, 0.98], "Ge54": [-0.98, 0.97, -0.96], "Si62": [-2.15, 2.16, 0.69], "Si72": [-0.74, -2.22, 2.13], "Ge46": [-2.17, -0.75, -2.18], "Ge51": [2.18, -2.19, -0.69], "Ge41": [0.7, 2.19, -2.19], "Ge65": [2.2, 0.73, 2.19], "Si70": [-0.73, 3.45, 2.09], "Ge69": [-3.46, 0.71, 2.1], "Ge49": [2.1, 3.49, -0.67], "Ge78": [-2.06, -0.74, 3.5], "Ge43": [0.68, -3.49, -2.12], "Si40": [-0.71, -2.1, -3.52], "Si58": [3.51, 2.11, 0.72], "Ge55": [-3.5, -2.14, -0.68]}}, "change of HSE06's formation energy in a cell of twice the area, eV": 0.1, "higher_forms_without_the_electronic_search": {"HSE06": [{"eV_higher": 0.13, "net_spin_moment_mu_B": 1, "new_bonds_angstrom": {"Si40–H213": 1.6}}], "r²SCAN": [{"eV_higher": 0.03, "net_spin_moment_mu_B": 1, "new_bonds_angstrom": {"Si40–H213": 1.6, "Ge46–H213": 1.74}, "broken_bonds_angstrom": {"Si40–Ge46": 3.32}}, {"eV_higher": 0.15, "net_spin_moment_mu_B": 1, "new_bonds_angstrom": {"Si40–H213": 1.59}}, {"eV_higher": 0.22, "net_spin_moment_mu_B": 1, "new_bonds_angstrom": {"Ge46–H213": 1.69, "Ge54–H213": 1.68}, "broken_bonds_angstrom": {"Ge46–Ge54": 3.36}}, {"eV_higher": 0.33, "net_spin_moment_mu_B": 1, "new_bonds_angstrom": {"Ge57–H213": 1.69}}, {"eV_higher": 0.37, "net_spin_moment_mu_B": 1, "new_bonds_angstrom": {"Ge41–H213": 1.69}}]}}, {"charge": "−1", "formation_energy_eV": {"HSE06": 1.98, "HISS": 2.3, "r²SCAN": 1.76}, "in_HSE06": {"net_spin_moment_mu_B": 0, "atoms": [{"atom": "H213", "bonds_angstrom": {"Si40": 1.589}, "iao_charge": -0.21}], "new_bonds_angstrom": {"Si40–H213": 1.59}, "largest_move_of_a_host_atom_angstrom": {"beyond": 0.09}, "included_correction_for_periodic_images_eV": 0.03, "near_atoms_angstrom": {"Ge57": [0.67, -0.74, 0.7], "Ge54": [-0.75, 0.69, -0.7], "H213": [0.47, -0.94, -2.31], "Si62": [-2.09, 2.1, 0.71], "Ge41": [0.68, 2.08, -2.13], "Ge65": [2.1, 0.71, 2.1], "Si72": [-0.76, -2.14, 2.05], "Ge46": [-2.18, -0.73, -2.07], "Ge51": [2.12, -2.16, -0.68], "Si40": [-0.43, -1.85, -3.24], "Ge49": [2.08, 3.46, -0.69], "Si70": [-0.75, 3.44, 2.11], "Ge69": [-3.49, 0.72, 2.1], "Ge78": [-2.08, -0.74, 3.49], "Si58": [3.49, 2.1, 0.71], "Ge55": [-3.55, -2.16, -0.67], "Ge43": [0.72, -3.59, -2.09]}}, "change of HSE06's formation energy in a cell of twice the area, eV": 0.04, "higher_forms_without_the_electronic_search": {"HSE06": [{"eV_higher": 0.14, "net_spin_moment_mu_B": 0, "new_bonds_angstrom": {"Ge57–H213": 1.69}}], "r²SCAN": [{"eV_higher": 0.14, "net_spin_moment_mu_B": 0, "new_bonds_angstrom": {"Ge57–H213": 1.68}}, {"eV_higher": 0.4, "net_spin_moment_mu_B": 0, "new_bonds_angstrom": {"Ge42–H213": 1.71}}, {"eV_higher": 0.74, "net_spin_moment_mu_B": 0, "new_bonds_angstrom": {"Ge57–H213": 1.55}, "broken_bonds_angstrom": {"Ge54–Ge57": 3.74}}]}}], "agreement_of_the_functionals": {"formation_energies_of_one_sign": "3 of 3"}, "run_times": ["r²SCAN relaxation in our DFT code, 34 runs (212 to 213 atoms): 55 to 616 s each on 16 vCPUs (AMD EPYC, Intel Xeon, Intel Xeon 6975P-C).", "search of the defect's forms with the learned potential PET-MAD, 2 runs (213 atoms): 194 to 247 s each on 16 vCPUs (Intel Xeon).", "r²SCAN single point with a search for lower states in our DFT code, 4 runs (212 to 213 atoms): 140 to 314 s each on 16 vCPUs (AMD EPYC, AMD EPYC 9755, Intel Xeon 6975P-C).", "r²SCAN rough single points on the proposed forms in our DFT code, 5 runs (213 atoms): 102 to 164 s each on 16 vCPUs (AMD EPYC 9755, Intel Xeon).", "relaxations with a learned potential, and not DFT, 6 runs (213 atoms): 5 to 12 s each on one shared H100.", "HSE06 relaxation in our DFT code, 5 runs (212 to 213 atoms): 277 to 956 s each on 16 vCPUs (AMD EPYC, Intel Xeon).", "HSE06 single point with a search for lower states in our DFT code (212 atoms): 38 s on one H200.", "HSE06 relaxation in our DFT code, 2 runs (213 atoms): 450 to 454 s each on 32 vCPUs (AMD EPYC, Intel Xeon).", "HSE06 relaxation in our DFT code, 5 runs (213 to 425 atoms): 17 to 68 s each on one H100.", "HSE06 single point with a search for lower states in our DFT code, 6 runs (213 atoms): 37 to 47 s each on one H100.", "HISS single point with a search for lower states in our DFT code, 4 runs (212 to 213 atoms): 52 to 64 s each on one H100.", "TASK single point with a search for lower states in our DFT code, 3 runs (213 atoms): 12 to 15 s each on one H100.", "TASK single point with a search for lower states in our DFT code (212 atoms): 139 s on 16 vCPUs (AMD EPYC).", "HSE06 relaxation in our DFT code (424 atoms): 44 s on one H200."]}